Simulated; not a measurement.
{"title": "SnH₄(g) + H* → SnH₃* + H₂(g), at a surface Ge atom on H-covered Ge(111)", "sort": "exchange with a surface group", "process": "epitaxy on Ge from the vapour, or its doping, pretreatment or contamination", "equation": "SnH₄(g) + H* → SnH₃* + H₂(g)", "surface": "H-covered Ge(111): unreconstructed. Each dangling bond bears H. The site is a surface Ge atom. In the equation, * marks a group on the surface.", "molecules": ["stannane"], "series": [{"series": "exchange with a surface group, as the reaction changes (crystal: Ge; face: (111); cover of the other sites: H; at a surface Ge atom)", "what_changes": "the reaction", "here": "SnH₄(g) + H* → SnH₃* + H₂(g)"}, {"series": "exchange with a surface group, as the crystal changes (reaction: SnH₄(g) + H* → SnH₃* + H₂(g); face: (111); cover of the other sites: H)", "what_changes": "the crystal", "here": "Ge, at a surface Ge atom"}, {"series": "exchange with a surface group, as the face changes (reaction: SnH₄(g) + H* → SnH₃* + H₂(g); crystal: Ge; cover of the other sites: H; at a surface Ge atom)", "what_changes": "the face", "here": "(111)"}], "method": {"slab": "The slab has 8 atomic layers, and was built at the bulk's r²SCAN+rVV10 lattice constants. Its lowest two layers are held, as is the underside's ending of H. The top's reconstruction and cover were chosen, and weren't tested against others. For this record DFT relaxed all but the 27 held atoms of the slab's 90 (Ge₇₂H₁₈), in a periodic cell of 12.00 by 12.00 Å at 120° (1.25 nm²) that is 32.5 Å high.", "dft": "Plane-wave PAW DFT in our DFT code, with a cutoff of 510 eV (around which the plane waves fade out), a 2×2 mesh of k-points shifted from Γ by 0.5 and 0.5 of a step, Gaussian smearing of 0.02 eV and a dipole correction. Each gas is one molecule in a box, at the same cutoff. Structures were converged on r²SCAN+rVV10's own forces, to 0.03 eV/Å unless a doubt says otherwise, by our optimiser, in which a learned potential only chooses the next point. Each energy is then a single point with a search for lower electronic states, magnetic ones included. The values in HSE06-D3(BJ), rev-vdW-DF2 and RPBE are such single points on r²SCAN+rVV10's structures, and not those methods' own minima or saddles. RPBE has no dispersion term, so can put a state that dispersion binds, as it does a large adsorbed molecule, far too high.", "search": "Paths were searched with the potential PET-MAD (PET-MAD-S 1.6, learned from r²SCAN without spin), with D3(BJ) added. From 2 choices of reacting atoms it relaxed 112 poses with the bonds half made, tried to climb from 18 of them to saddles, and drove the bonds from 10 other starts, and found 9 paths, repeats included. The choices were of these sorts: the two bonds swap partners; the molecule's Sn atom gives one of its own H atoms to the leaving group, and takes the surface's. 3 of the lowest paths were then tried in DFT. The record gives one that runs downhill from the gas if there is one, and otherwise the lowest, preferring those without side reactions. Each saddle has a negative curvature in DFT, and was followed down on both sides. A lower path, or another reaction altogether, may exist. Any barrier between the gas and the path's start wasn't searched for in DFT.", "clusters": "A value “on a cluster” is the slab's in HSE06-D3(BJ), plus the named method's less HSE06-D3(BJ)'s on H14Ge4Sn, which is cut from each structure around the reacting atoms, with H on its 9 cut bonds. A gas is its own cluster. Those runs are our DFT code's, all-electron and scalar-relativistic, with the functionals in x2c-TZVPPall with added diffuse functions, and with no counterpoise correction. CCSD(T) is on restricted Hartree–Fock orbitals, with a frozen core and frozen natural orbitals, in x2c-TZVPPall, and MP2 adds the step to x2c-QZVPPall with diffuse functions, without extrapolating. Whatever the cluster leaves out, such as most of a molecule's binding by dispersion, stays the hybrid's. As a test of the cut, the change from r²SCAN+rVV10 to HSE06-D3(BJ) in the barrier differs by 0.00 eV between cluster and slab, or 0% of that value.", "zero_point_terms": "They are harmonic, from the vibrations of 10 atoms at and around the reacting bonds, with all the others held. Each is for r²SCAN+rVV10's own states, and needn't suit a method whose value is between others.", "warnings": "The optimiser's points go through the program's interface for dynamics, which can warn of a trajectory's energy whenever the search jumps to an unrelated structure. A real change of electronic state at a given structure shows against its single point, and is then listed as a doubt."}, "known_errors": ["This sort of step hasn't been checked against measurements. Where 17 of our saddles' energies from the gas were set against experiments, mostly for small molecules on silicon and metals, r²SCAN+rVV10 was off by 0.38 eV on average (70% of their mean size), and too low in 16. On the same structures the error was 0.30 eV (55%) in rev-vdW-DF2, 0.28 eV (51%) in RPBE.", "In 94 random steps of this kind, a second search with two to four times the tries found a path more than 0.1 eV lower, or one with no barrier, in 6, where barriers averaged 1.0 eV. Six slower ones hadn't ended, and neither search can find a mechanism that wasn't among its routes.", "On our structures, mostly of non-metals, VASP's single points repeated 133 of r²SCAN+rVV10's barriers to 0.008 eV on average (1% of their mean size), and 159 reaction energies to 0.012 eV (1%). A finer k-mesh moved such values by under 0.01 eV on average (under 1%), and by 0.17 eV at most.", "Energies are electronic ones, extrapolated to no smearing, with no zero-point, thermal or entropy terms and no spin–orbit coupling. They hold for this slab and coverage, and the slab's size wasn't varied for this case."], "doubts": ["Some of these results are doubtful; see the notes after them."], "reacting_bonds": {"site_and_mechanism": "the two bonds swap partners", "bonds_to_form": ["Sn91–Ge5", "H92–H89"], "bonds_to_break": ["Sn91–H92", "Ge5–H89"]}, "outcome": "One saddle was found on the path.", "values": [{"quantity": "barrier", "definition": "The energy of the saddle less that of the path's start.", "eV": {"r²SCAN+rVV10": 1.61, "CCSD(T) on a cluster": 2.0, "HSE06-D3(BJ)": 1.7, "rev-vdW-DF2": 1.37, "RPBE": 1.6, "ωB97M-V on a cluster": 2.18}, "agreement": "The slab's 3 methods with dispersion span 0.33 eV, or 20% of r²SCAN+rVV10's value.", "zero_point_term_to_add_eV": {"r²SCAN+rVV10": -0.06}}, {"quantity": "saddle's energy from the gas", "definition": "The energy of the saddle less that of the reactants apart. It's negative where the saddle lies below the gas's level.", "eV": {"r²SCAN+rVV10": 1.46, "CCSD(T) on a cluster": 1.75, "HSE06-D3(BJ)": 1.43, "rev-vdW-DF2": 1.22, "RPBE": 1.71, "ωB97M-V on a cluster": 1.93}, "agreement": "The slab's 3 methods with dispersion agree on the sign, and span 0.24 eV, or 16% of r²SCAN+rVV10's value. RPBE, without dispersion, has the same sign as r²SCAN+rVV10.", "zero_point_term_to_add_eV": {"r²SCAN+rVV10": -0.03}}, {"quantity": "reverse barrier, with further reactions"}, {"quantity": "largest rise", "definition": "Each method's own largest rise from one state to a later one, between the reactants and the products, among the states that it calculated. In r²SCAN+rVV10 it's from the path's start to the saddle.", "eV": {"r²SCAN+rVV10": 1.61, "CCSD(T) on a cluster": 2.0, "HSE06-D3(BJ)": 1.7, "rev-vdW-DF2": 1.37, "RPBE": 1.71, "ωB97M-V on a cluster": 2.18}, "agreement": "The slab's 3 methods with dispersion span 0.33 eV, or 20% of r²SCAN+rVV10's value.", "zero_point_term_to_add_eV": {"r²SCAN+rVV10": -0.06}}, {"quantity": "adsorption energy", "definition": "The energy of the path's start less that of the reactants apart. It's negative where the gas binds, before it reacts. Only places near the reacting sites were searched.", "eV": {"r²SCAN+rVV10": -0.15, "CCSD(T) on a cluster": -0.25, "HSE06-D3(BJ)": -0.27, "rev-vdW-DF2": -0.15, "RPBE": 0.11, "ωB97M-V on a cluster": -0.24}, "agreement": "The slab's 3 methods with dispersion agree on the sign, and span 0.12 eV, or 80% of r²SCAN+rVV10's value. RPBE, without dispersion, has the opposite sign to r²SCAN+rVV10.", "zero_point_term_to_add_eV": {"r²SCAN+rVV10": 0.03}}, {"quantity": "reaction energy, with further reactions"}, {"quantity": "reaction energy to the lowest product found"}, {"quantity": "reaction energy before anything leaves, with further reactions"}, {"quantity": "desorption energy of what leaves, with further reactions"}], "rate_constants": {"about": "log₁₀ of rates in s⁻¹ over one saddle at one site, by harmonic transition-state theory. Each takes its method's energies, and r²SCAN+rVV10's quantum vibrations of the atoms that the zero-point terms cover, with those under 50 cm⁻¹ raised to that. The spread is that of the methods with dispersion. It isn't the whole error, since tunnelling, other paths, anharmonic motion and the other atoms' entropy are left out. None is given where a barrier is too low for the theory, or from a molecule that the method binds by under 3kT. They haven't been checked against measurements, and aren't rates of growth or etching.", "tables": [{"of": "From the gas over the saddle. It's for a free site and an ideal gas at 1 Torr, and holds while adsorbed molecules mostly desorb again. None is given where they would mostly fill the site.", "rates": [{"celsius": 300, "log10_per_second": {"r²SCAN+rVV10": -9.7, "CCSD(T) on a cluster": -12.2, "HSE06-D3(BJ)": -9.4, "rev-vdW-DF2": -7.6, "RPBE": -11.9, "ωB97M-V on a cluster": -13.8}, "spread_in_decades": 6.2}, {"celsius": 400, "log10_per_second": {"r²SCAN+rVV10": -7.7, "CCSD(T) on a cluster": -9.8, "HSE06-D3(BJ)": -7.5, "rev-vdW-DF2": -5.9, "RPBE": -9.6, "ωB97M-V on a cluster": -11.2}, "spread_in_decades": 5.3}, {"celsius": 500, "log10_per_second": {"r²SCAN+rVV10": -6.2, "CCSD(T) on a cluster": -8.1, "HSE06-D3(BJ)": -6.0, "rev-vdW-DF2": -4.6, "RPBE": -7.8, "ωB97M-V on a cluster": -9.3}, "spread_in_decades": 4.7}]}, {"of": "From the path's start over the saddle. The molecule can desorb instead, so this doesn't rank gases by how readily they react.", "rates": [{"celsius": 300, "log10_per_second": {"r²SCAN+rVV10": null, "CCSD(T) on a cluster": -4.7, "HSE06-D3(BJ)": -2.1, "rev-vdW-DF2": null, "RPBE": null, "ωB97M-V on a cluster": -6.3}}, {"celsius": 400, "log10_per_second": {"r²SCAN+rVV10": null, "CCSD(T) on a cluster": -2.2, "HSE06-D3(BJ)": 0.0, "rev-vdW-DF2": null, "RPBE": null, "ωB97M-V on a cluster": -3.5}}, {"celsius": 500, "log10_per_second": {"r²SCAN+rVV10": null, "CCSD(T) on a cluster": -0.3, "HSE06-D3(BJ)": 1.6, "rev-vdW-DF2": null, "RPBE": null, "ωB97M-V on a cluster": -1.4}}]}]}, "notes": ["HSE06-D3(BJ)'s values, and those on a cluster that build on them, are less sure, since the program warned of the saddle (dispersion reference change)."], "states": {"about": "All of these are r²SCAN+rVV10's, unless a key names another method. An atom's number is its place in the cell, and a bonded neighbour is any atom within about 1.3 times the sum of the covalent radii, which at a saddle can be a mere contact. Energies count from the surface before the step, with any arriving gas far away. An imaginary wavenumber is from DFT's curvature along a direction that the optimiser's model gave, so its size is a lower limit. Stiff vibrations are the harmonic ones above 1300 cm⁻¹, of the atoms around the reacting bonds alone. Bader's charges are left out where their basins were doubtful, and on a slab with covalent bonds between like atoms, where their signs can mislead. Löwdin's are on another scale, and are too positive by the electrons that their orbitals miss, as their mean shows. A slab's gap and edges are those of the whole thin slab at its k-points, surface states and underside included, so they aren't the material's own. Those points omit Γ, so they can overstate even the slab's gap, and serve only to compare states. Where a molecule has no bound empty level, its LUMO is a state of its box. The dipole is the whole cell's, and is positive where its positive end is on top.", "in_order": [{"state": "the surface before the step", "is": "a minimum", "lengths_Å": {"Ge5–H89": 1.54}, "stiff_vibrations_per_cm": [2036], "bonded_neighbours_Å": {"Ge5": "H89 1.54, Ge18 2.44, Ge14 2.44, Ge17 2.44", "H89": "Ge5 1.54"}, "loewdin_charges_e": {"Ge5": 0.1, "H89": -0.02, "mean of all atoms": 0.03}, "gap_eV": {"r²SCAN+rVV10": 1.32, "HSE06-D3(BJ)": 1.65}, "band_edges_from_the_vacuum_eV": {"r²SCAN+rVV10": {"highest_filled": -4.62, "lowest_empty": -3.3}, "HSE06-D3(BJ)": {"highest_filled": -4.78, "lowest_empty": -3.13}}, "dipole_e_Å": 0.01}, {"state": "the arriving gas", "is": "a molecule of SnH₄", "lengths_Å": {"Sn91–H92": 1.7}, "stiff_vibrations_per_cm": [1944, 1950, 1950, 1950], "bonded_neighbours_Å": {"Sn91": "H92 1.70, H94 1.70, H95 1.71, H93 1.71", "H92": "Sn91 1.70"}, "loewdin_charges_e": {"Sn91": 0.6, "H92": -0.1, "mean of all atoms": 0.04}, "homo_lumo_gap_eV": {"r²SCAN+rVV10": 7.91, "HSE06-D3(BJ)": 8.1}}, {"state": "the path's start", "is": "a minimum", "energy_eV": -0.15, "lengths_Å": {"Sn91–Ge5": 5.32, "H92–H89": 2.59, "Sn91–H92": 1.71, "Ge5–H89": 1.54}, "stiff_vibrations_per_cm": [1933, 1940, 1942, 1944, 2046], "bonded_neighbours_Å": {"Ge5": "H89 1.54, Ge18 2.44, Ge17 2.44, Ge14 2.44", "H89": "Ge5 1.54", "Sn91": "H93 1.71, H92 1.71, H94 1.71, H95 1.71", "H92": "Sn91 1.71"}, "loewdin_charges_e": {"Ge5": 0.1, "H89": -0.02, "Sn91": 0.57, "H92": -0.11, "mean of all atoms": 0.03}, "gap_eV": {"r²SCAN+rVV10": 1.31, "HSE06-D3(BJ)": 1.65}, "dipole_e_Å": 0.0}, {"state": "the saddle", "is": "a saddle", "energy_eV": 1.46, "lengths_Å": {"Sn91–Ge5": 3.54, "H92–H89": 0.85, "Sn91–H92": 2.13, "Ge5–H89": 2.02}, "angles_deg": {"H92–Sn91–Ge5": 51, "H89–Ge5–Sn91": 47, "Sn91–H92–H89": 117, "Ge5–H89–H92": 143}, "imaginary_wavenumber_per_cm": 490, "stiff_vibrations_per_cm": [1523, 1763, 1815, 2587], "bonded_neighbours_Å": {"Ge5": "Ge18 2.44, Ge14 2.45, Ge17 2.47", "H89": "H92 0.85", "Sn91": "H93 1.74, H95 1.75, H94 1.80, H92 2.13", "H92": "H89 0.85, Sn91 2.13"}, "loewdin_charges_e": {"Ge5": 0.1, "H89": -0.01, "Sn91": 0.4, "H92": 0.02, "mean of all atoms": 0.03}, "gap_eV": {"r²SCAN+rVV10": 0.98, "HSE06-D3(BJ)": 1.32}, "dipole_e_Å": -0.01}, {"state": "the path's end", "is": "a minimum", "energy_eV": 0.3, "lengths_Å": {"Sn91–Ge5": 3.26, "H92–H89": 0.74, "Sn91–H92": 4.13, "Ge5–H89": 5.29}, "stiff_vibrations_per_cm": [1523, 1690, 1706, 4408], "bonded_neighbours_Å": {"Ge5": "H94 1.65, Ge18 2.44, Ge14 2.44, Ge17 2.44, Sn91 3.26", "H89": "H92 0.74", "Sn91": "H93 1.78, H95 1.78, H94 1.97, Ge5 3.26", "H92": "H89 0.74"}, "loewdin_charges_e": {"Ge5": 0.17, "H89": 0.03, "Sn91": 0.23, "H92": 0.04, "mean of all atoms": 0.03}, "gap_eV": {"r²SCAN+rVV10": 1.31, "HSE06-D3(BJ)": 1.64}, "dipole_e_Å": -0.11, "other_bonds_since_the_reactants": "Ge5–H94 formed"}, {"state": "the surface after the step", "is": "a minimum", "lengths_Å": {"Sn91–Ge5": 3.26}, "stiff_vibrations_per_cm": [1517, 1694, 1705], "bonded_neighbours_Å": {"Ge5": "H94 1.65, Ge18 2.44, Ge14 2.44, Ge17 2.44, Sn91 3.26", "Sn91": "H93 1.78, H95 1.78, H94 1.97, Ge5 3.26"}, "loewdin_charges_e": {"Ge5": 0.17, "Sn91": 0.23, "mean of all atoms": 0.03}, "gap_eV": {"r²SCAN+rVV10": 1.31, "HSE06-D3(BJ)": 1.64}, "band_edges_from_the_vacuum_eV": {"r²SCAN+rVV10": {"highest_filled": -4.8, "lowest_empty": -3.5}, "HSE06-D3(BJ)": {"highest_filled": -4.96, "lowest_empty": -3.32}}, "dipole_e_Å": -0.12, "other_bonds_since_the_reactants": "Ge5–H94 formed"}, {"state": "the leaving gas", "is": "a molecule of H₂", "lengths_Å": {"H92–H89": 0.74}, "stiff_vibrations_per_cm": [4427], "bonded_neighbours_Å": {"H89": "H92 0.74", "H92": "H89 0.74"}, "loewdin_charges_e": {"H89": 0.04, "H92": 0.04, "mean of all atoms": 0.04}, "homo_lumo_gap_eV": {"r²SCAN+rVV10": 10.91, "HSE06-D3(BJ)": 11.48}}]}, "structures": {"about": "Positions in Å of the reacting groups and the atoms that hold them, with the vacuum along +z. The slab is periodic in its plane, so two bonded atoms may be printed a cell apart. The minima and saddles are r²SCAN+rVV10's.", "the path's start": "Ge5 2.01 5.77 18.10; Ge14 2.01 3.46 17.32; Ge17 0.01 6.92 17.31; Ge18 4.01 6.92 17.32; H89 1.99 5.78 19.64; Sn91 4.79 3.76 22.16; H92 3.77 4.72 21.19; H93 3.98 2.31 22.57; H94 6.22 3.40 21.31; H95 5.17 4.61 23.59", "the saddle": "Ge5 2.05 5.75 18.16; Ge14 2.00 3.46 17.32; Ge17 0.03 6.91 17.33; Ge18 4.02 6.93 17.32; H89 1.58 6.43 20.00; Sn91 2.95 4.68 21.41; H92 1.82 6.39 20.82; H93 1.51 3.73 21.16; H94 3.29 5.13 19.71; H95 4.06 3.55 22.16", "the path's end": "Ge5 2.00 5.79 18.03; Ge14 2.00 3.43 17.38; Ge17 -0.02 6.94 17.28; Ge18 4.04 6.94 17.33; H89 -1.38 7.49 21.71; Sn91 2.55 5.22 21.19; H92 -0.78 7.45 22.15; H93 1.66 3.77 20.68; H94 1.82 6.16 19.62; H95 3.93 4.76 20.15"}, "notes_on_the_results": {"doubts": ["At the path's end one of a fragment's own H atoms bridges to its site. The equation's product has no such bridge, and the way on to it wasn't calculated.", "By the path's end, Ge5–H94 formed too. The equation doesn't show that, and the energies include it."]}, "run_times": ["relaxations with the learned potential PET-MAD and D3(BJ) (90 atoms): 14 s on 8 vCPUs (Intel Xeon).", "search for the step's paths with the learned potential PET-MAD and D3(BJ) (95 atoms): 2,399 s on 16 vCPUs (AMD EPYC).", "r²SCAN+rVV10 relaxation in our DFT code, with the learned potential PET-MAD choosing the steps, 6 runs (90 to 95 atoms): 102 to 230 s each on 16 vCPUs (AMD EPYC, Intel Xeon, Intel Xeon 6975P-C).", "r²SCAN+rVV10 single point in our DFT code, with a search for lower electronic states, 9 runs (90 to 95 atoms): 170 to 528 s each on 16 vCPUs (AMD EPYC, AMD EPYC 9R45, Intel Xeon).", "r²SCAN+rVV10 relaxation of a molecule in our DFT code, with the learned potential PET-MAD choosing the steps, 2 runs (2 to 5 atoms): 11 to 16 s each on 8 vCPUs (AMD EPYC).", "r²SCAN+rVV10 single point of a molecule in our DFT code, with a search for lower electronic states, 2 runs (2 to 5 atoms): 15 to 17 s each on 8 vCPUs (AMD EPYC).", "r²SCAN+rVV10 search for saddles and their ends in our DFT code, with the learned potential PET-MAD choosing the steps (95 atoms): 3,123 s on 16 vCPUs (Intel Xeon 6975P-C).", "rev-vdW-DF2 single point of a molecule in our DFT code, with a search for lower electronic states, 2 runs (2 to 5 atoms): 9 to 12 s each on 8 vCPUs (AMD EPYC).", "RPBE single point of a molecule in our DFT code, with a search for lower electronic states, 2 runs (2 to 5 atoms): 5 to 8 s each on 8 vCPUs (AMD EPYC).", "HSE06-D3(BJ) single point of a molecule in our DFT code, with a search for lower electronic states, 2 runs (2 to 5 atoms): 9 to 15 s each on 8 vCPUs (AMD EPYC).", "rev-vdW-DF2 single point in our DFT code, with a search for lower electronic states, 2 runs (90 to 93 atoms): 146 to 186 s each on 16 vCPUs (AMD EPYC, Intel Xeon 6975P-C).", "RPBE single point in our DFT code, with a search for lower electronic states, 2 runs (90 to 93 atoms): 139 to 146 s each on 16 vCPUs (Intel Xeon, Intel Xeon 6975P-C).", "HSE06-D3(BJ) single point in our DFT code, with a search for lower electronic states (90 atoms): 1,370 s on 16 vCPUs (Intel Xeon).", "rev-vdW-DF2 single points on 4 structures in our DFT code, with a search for lower electronic states (95 atoms): 828 s on 16 vCPUs (Intel Xeon).", "RPBE single points on 4 structures in our DFT code, with a search for lower electronic states (95 atoms): 462 s on 16 vCPUs (AMD EPYC).", "HSE06-D3(BJ) single points on 4 structures in our DFT code, with a search for lower electronic states (95 atoms): 8,868 s on 16 vCPUs (Intel Xeon).", "r²SCAN+rVV10 force constants by finite differences in our DFT code, 5 runs (90 to 95 atoms): 658 to 2,394 s each on 16 vCPUs (AMD EPYC, AMD EPYC 9R45, Intel Xeon, Intel Xeon 6975P-C).", "r²SCAN+rVV10 force constants by finite differences in our DFT code, 2 runs (2 to 5 atoms): 20 to 55 s each on 8 vCPUs (AMD EPYC).", "search for the lowest product with the learned potential PET-MAD and D3(BJ) (95 atoms): 171 s on 16 vCPUs (AMD EPYC).", "HSE06-D3(BJ) single point in our DFT code, with a search for lower electronic states (93 atoms): 30 s on one H100.", "ωB97M-V single point in our DFT code, with a search for lower electronic states (93 atoms): 85 s on one H100.", "single points of a molecule or a capped cluster in HSE06-D3(BJ), ωB97M-V, r²SCAN+rVV10, in a triple-zeta basis, in our DFT code, 7 runs (2 to 19 atoms): 6 to 55 s each on 8 vCPUs (AMD EPYC, Intel Xeon).", "CCSD(T) of a molecule or a capped cluster in a triple-zeta basis, with MP2 in a quadruple-zeta one, in our DFT code, 5 runs (14 to 19 atoms): 63 to 269 s each on 16 vCPUs (AMD EPYC, Intel Xeon).", "CCSD(T) of a molecule or a capped cluster in a triple-zeta basis, with MP2 in a quadruple-zeta one, in our DFT code, 2 runs (2 to 5 atoms): 9 s each on 8 vCPUs (AMD EPYC, Intel Xeon)."]}